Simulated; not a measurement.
{"property": "core-level binding energies and their shifts (XPS)", "surface": "amorphous Si₃N₄ with 4.3 NH₂ and 4.3 NH per nm²", "species": "HfF4 (hafnium tetrafluoride), adsorbed whole. Its Hf is bonded to 2 N of the surface. It accepts 2 hydrogen bonds.", "series": ["Core levels after adsorption of compounds of Hf on amorphous Si₃N₄ with 4.3 NH₂ and 4.3 NH per nm², changing the ligands", "Core levels after adsorption of the compounds MF4 on amorphous Si₃N₄ with 4.3 NH₂ and 4.3 NH per nm², changing the central atom M"], "slab": "The slab was cut from a glass that learned NEP potentials quenched from the melt, and that r²SCAN+rVV10 relaxed to zero stress. Its lower part is held, and the cut bonds there are capped with H. The learned PET-MAD-S 1.6 annealed both the glass and the slab's top, and r²SCAN+rVV10 then chose among several forms. Here its cell has 31 Si, 46 N, 28 H, Hf and 4 F in all, on 1.16 nm², which makes 0.86 of the added species per nm². This is one patch of 1.2 nm² of one glass, whose sites differ from each other and from other patches'. Its top has tetrahedra that share an edge, which may be unusually reactive. The clean face is metastable, as a rearranged form of a slab of 105 atoms lies about 2.9 eV lower in r²SCAN+rVV10.", "definition": "A binding energy is the energy that takes one electron out of that atom's core shell, with the other electrons relaxed and the nuclei held, as in the main line of an X-ray photoelectron spectrum (XPS). It counts from the clean face's vacuum level, with the substrate's own lines held where they are on the clean face, as spectra are aligned in practice. A measured spectrum counts from the sample's Fermi level, and so lies several eV lower, so it's the distances between the lines here, the substrate's included, that compare with one. A shift is this line less the other, so that a positive one is a higher binding energy. Its initial-state part is the change in the depth of the shell's Kohn–Sham level without a hole, and its final-state part is the rest, which is negative where the hole is better screened. Satellites, multiplets and vibrations are left out.", "method": "Plane-wave PAW DFT in VASP 6.6.1, in r²SCAN, HSE06 and PBEsol, all on that one structure, with a cutoff of 450 eV, real-space projectors, Gaussian smearing of 0.05 eV, the Γ point, and the Coulomb kernel cut off across the vacuum. The PAW files are Si_GW, N_GW, H, Hf_sv_GW and F. Each energy is the difference of two self-consistent total energies, with and without the hole (ΔSCF). The hole is spherical and has no spin, and the rest of the core is frozen. The runs have no spin. The electron leaves the slab. Our own classical correction turns the thin slab, with a hole in every cell, into a thick solid with one hole. It treats the hole as a charge in a layered dielectric (after Komsa and Pasquarello, Phys. Rev. Lett. 110, 095505, 2013), whose permittivity is the slab's own answer to a field in r²SCAN. With a hole the bands' fillings are held, with few or no empty bands, so VASP's warnings of too few bands and of their order are expected. The energy is minimised until a step gains under 3 meV, or for at most 16 steps (twice, if those still gain over 30), in PBEsol from the ground state's orbitals, and then in each other functional from the last one's. That aims at the state which grows out of the ground state, though where the hole pulls an empty level down, electrons can drift into it. Charges are Bader's, from critic2, and count the hole's own. They're only a rough guide to a shift, since a hole makes its atom's basin swell, and the border between two atoms of one element moves easily. So a species' gain of Bader electrons overstates what the hole draws from the slab, most of all where its atom is bonded to the surface. A bond here is a distance within about 0.4 Å of the sum of two covalent radii.", "scale": "The calculation gives only differences, so each functional is made to match one measured line of each element, which no shift depends on: Hf 4f7/2 at 14.2 eV from the Fermi level in hafnium (as given by the X-Ray Data Booklet), with HSE06 made to match r²SCAN on HfCl4 gas instead; F 1s at 694.31 eV in HF gas (as given by Beach, 1985); N 1s at 405.52 eV in NH3 gas (as given by Jana and Herbert, 2023); Si 2p3/2 at 107.1 eV in SiH4 gas (our estimate from the 107.3 eV that Ozaki et al., 2016 give for Si 2p, which we take for the doublet's centre). ", "known_errors": "Our lab check was on OH, water and small molecules on oxides, half of them on TiO₂. r²SCAN missed 14 measured shifts between two lines of one element in one sample by 0.30 eV on average, or 11% of their mean size (HSE06 by 0.31 eV and PBEsol by 0.29 eV), and by 1.1 at most, and had the right sign in 14 of the 14 of 0.2 eV or more. It missed 4 distances between lines of unlike elements by 0.34 eV on average, or 0.16% (HSE06 by 0.26 eV and PBEsol by 0.53 eV), and by 0.5 at most. That met our own marks. It had no case like this one, with such a species on this sort of substrate, so these values' errors may be larger. A transition metal's own line in a compound is less sure: r²SCAN missed 6 measured shifts of Ti, Cr, Fe and Co between gases by 0.45 eV on average, or 18% (HSE06 by 0.30 eV). The scale of Hf is set in a metallic crystal, and carries over to other materials less well. On such scales r²SCAN's binding energies of gases were off from measurements by -0.1 to +0.1 eV for Sn, -1.2 to -0.3 eV for Ti, -1.1 to -0.3 eV for Cr, +0.3 to +0.4 eV for Fe and +0.2 to +0.9 eV for Co (at most 0.3%), and no other element was tested. A distance between such a line and another element's has that error too, and shifts between like compounds should be surer. On the molecules by which we chose the PAW files, r²SCAN's shifts differed on average from those of all-electron PySCF, whose whole core relaxes, by 0.04 eV for Hf (2%; 3 molecules; 0.25 eV in the final-state part alone), 0.03 eV for F (3%; 8 molecules; 0.01 eV in the final-state part alone), 0.04 eV for N (1%; 8 molecules; 0.02 eV in the final-state part alone) and 0.18 eV for Si (7%; 6 molecules; 0.11 eV in the final-state part alone). In tests on a few insulators and semiconductors, a line moved by 0.03 eV on average and 0.16 at most with the holes twice as far apart, at the same coverage (21 holes, in PBEsol); by 0.03 eV on average and 0.10 at most with a thicker slab (9 holes, in PBEsol); by 0.01 eV on average and 0.08 at most with a finer k-mesh (15 holes, in PBEsol); by 0.03 eV on average and 0.13 at most with a cutoff of 600 eV and exact projectors (9 holes, in r²SCAN). Between our thin slabs of one compound, the distance of the substrate's own lines from each other varies by up to about 0.4 eV (0.7 in SrTiO₃). No shift of a surface species from a free molecule was checked against measurements, and such a one also has the error of the face's vacuum level. The lines are for this coverage, and include the field of the species in the other cells. In three PBEsol tests outside metals, a quarter of the coverage moved a line by 0.14 to 0.37 eV, or 14 to 27% of the species' change to the vacuum level. A line also depends on its structure: bonds 0.02 Å shorter moved one molecule's Hf 4f by 0.22 eV.", "substrate": {"about": "Its own lines are of a hole on one atom near the clean slab's middle, which is only 5 Å under its outermost atoms, moved by their initial-state shifts to the mean of that element's atoms there.", "binding_energy_eV": {"Si 2p3/2": {"r²SCAN": 105.23, "HSE06": 105.27, "PBEsol": 105.11}, "N 1s": {"r²SCAN": 401.02, "HSE06": 401.07, "PBEsol": 401.17}}, "standard_deviation_of_those_atoms'_levels_in_r²SCAN_eV": {"Si": 0.29, "N": 0.36}, "electronic_permittivity_in_the_slab's_middle_in_r²SCAN": 4.1, "change_of_the_vacuum_level_from_the_clean_face's_in_r²SCAN_eV": 1.44}, "lines": [{"line": "Hf 4f7/2", "atom": "Hf1", "which_is": "Hf in HfF4, bonded to 4 F, and to 2 N of the surface", "atoms_like_it_with_itself": 1, "bond_lengths_ang": {"F": [1.91, 1.94, 1.95, 1.98], "surface N": [2.37, 2.45]}, "height_over_the_clean_face's_outermost_heavy_atom_ang": 0.9, "binding_energy_eV": {"r²SCAN": 21.21, "HSE06": 21.22, "PBEsol": 20.79}, "shifts": [{"from": "free HfF4's Hf bonded to 4 F", "eV": {"r²SCAN": -4.0, "HSE06": -4.06, "PBEsol": -4.07}, "initial-state_part_in_r²SCAN_eV": -2.29, "final-state_part_in_r²SCAN_eV": -1.71}], "in_r²SCAN": {"bader_charge_without_and_with_the_hole_e": [2.71, 2.92], "species'_gain_of_bader_electrons_with_the_hole": 0.29, "correction_for_the_hole's_images_already_included_eV": 2.67}}, {"line": "F 1s", "atom": "F2", "which_is": "F in HfF4, bonded to Hf", "atoms_like_it_with_itself": 3, "bond_lengths_ang": {"Hf": [1.98]}, "hydrogen_bonds": ["accepted from N, 1.90 Å from the H"], "height_over_the_clean_face's_outermost_heavy_atom_ang": 0.2, "binding_energy_eV": {"r²SCAN": 688.41, "HSE06": 688.32, "PBEsol": 688.4}, "shifts": [{"from": "free HfF4's F bonded to Hf", "eV": {"r²SCAN": -4.19, "HSE06": -4.28, "PBEsol": -4.22}, "initial-state_part_in_r²SCAN_eV": -2.74, "final-state_part_in_r²SCAN_eV": -1.45}], "in_r²SCAN": {"bader_charge_without_and_with_the_hole_e": [-0.76, 0.01], "species'_gain_of_bader_electrons_with_the_hole": 0.12, "range_of_the_like_atoms'_initial-state_shifts_from_this_one_eV": [-0.08, 0.12], "correction_for_the_hole's_images_already_included_eV": 2.61}}, {"line": "F 1s", "atom": "F3", "which_is": "F in HfF4, bonded to Hf", "atoms_like_it_with_itself": 1, "bond_lengths_ang": {"Hf": [1.95]}, "hydrogen_bonds": ["accepted from N, 2.05 Å from the H"], "height_over_the_clean_face's_outermost_heavy_atom_ang": 0.5, "binding_energy_eV": {"r²SCAN": 689.03, "HSE06": 688.97, "PBEsol": 689.01}, "shifts": [{"from": "free HfF4's F bonded to Hf", "eV": {"r²SCAN": -3.56, "HSE06": -3.63, "PBEsol": -3.61}, "initial-state_part_in_r²SCAN_eV": -2.16, "final-state_part_in_r²SCAN_eV": -1.4}], "in_r²SCAN": {"bader_charge_without_and_with_the_hole_e": [-0.74, 0.03], "species'_gain_of_bader_electrons_with_the_hole": 0.14, "correction_for_the_hole's_images_already_included_eV": 2.65}}, {"line": "N 1s", "atom": "N4", "which_is": "surface N bonded to 3 Si, and to Hf of the species", "atoms_like_it_with_itself": 1, "bond_lengths_ang": {"Si": [1.77, 1.82, 1.83], "species Hf": [2.45]}, "height_over_the_clean_face's_outermost_heavy_atom_ang": -1.5, "binding_energy_eV": {"r²SCAN": 401.87, "HSE06": 401.96, "PBEsol": 401.97}, "shifts": [{"from": "the substrate's own line", "eV": {"r²SCAN": 0.85, "HSE06": 0.89, "PBEsol": 0.8}, "initial-state_part_in_r²SCAN_eV": 1.01, "final-state_part_in_r²SCAN_eV": -0.16}], "in_r²SCAN": {"bader_charge_without_and_with_the_hole_e": [-2.27, -1.72], "correction_for_the_hole's_images_already_included_eV": 2.32}}, {"line": "N 1s", "atom": "N5", "which_is": "surface N bonded to 2 H and Si, and to Hf of the species", "atoms_like_it_with_itself": 1, "bond_lengths_ang": {"H": [1.02, 1.02], "Si": [1.78], "species Hf": [2.37]}, "height_over_the_clean_face's_outermost_heavy_atom_ang": 0.1, "binding_energy_eV": {"r²SCAN": 403.5, "HSE06": 403.55, "PBEsol": 403.45}, "shifts": [{"from": "the substrate's own line", "eV": {"r²SCAN": 2.48, "HSE06": 2.48, "PBEsol": 2.28}, "initial-state_part_in_r²SCAN_eV": 1.62, "final-state_part_in_r²SCAN_eV": 0.86}], "in_r²SCAN": {"bader_charge_without_and_with_the_hole_e": [-1.65, -1.44], "correction_for_the_hole's_images_already_included_eV": 2.51}}], "agreement_of_the_functionals": {"shifts_whose_sign_they_agree_on": 5, "shifts_whose_sign_they_disagree_on": 0, "their_mean_span": "0.10 eV, or 3% of the shifts' mean size"}, "clean_face's_top_atoms'_binding_energies_in_r²SCAN_eV": ["N bonded to 2 H and Si, 1.0 Å deep: 402.50", "N bonded to H and 2 Si, 2.2 Å deep: 401.38", "N bonded to 3 Si, 3.2 Å deep: 400.43", "N bonded to 3 Si, 3.0 Å deep: 401.13"], "structure": {"about": "In Å, with z along the outward normal. The atoms with lines are numbered, and the rest of the species and the slab's nearest atoms follow.", "cell_ang": [[10.728, 0.0, 0.0], [0.593, 10.854, 0.0], [0.0, 0.0, 22.0]], "atoms": ["Hf1 0.00 0.00 0.00", "F2 0.77 1.70 -0.65", "F3 1.61 -1.05 -0.34", "N4 -0.53 -0.46 -2.35", "N5 -1.91 1.16 -0.78", "F 0.05 0.57 1.82", "F -1.23 -1.46 0.35", "H -1.94 2.14 -0.49", "H -2.76 0.70 -0.45", "Si -1.37 -1.93 -2.86", "Si -1.65 0.97 -2.53", "Si 0.91 -0.58 -3.48", "H 2.47 2.30 -1.26", "H 1.80 -2.13 -2.07", "H -2.62 -2.87 -0.94", "N -0.12 -0.71 -4.87", "H 3.31 -2.99 -1.09", "N -2.68 -2.42 -1.84", "N -0.72 2.26 -3.16", "N 1.77 -2.01 -3.08", "H -3.80 3.25 -1.33", "N 3.26 2.46 -1.87", "N -2.54 -1.61 -4.10", "N 1.84 0.84 -3.50", "N -3.17 0.92 -3.43", "H -0.69 4.24 -1.16", "N -0.47 -3.29 -3.54", "H -4.94 2.06 -1.16", "H 4.33 -0.59 -1.97", "N -4.58 2.78 -1.77", "Si 0.74 2.02 -4.08"]}, "run_times": ["the ground state of a slab in VASP, in PBEsol and then r²SCAN and then HSE06, with its answer to a field (110 atoms): 900 s on 16 vCPUs (AMD EPYC).", "a core hole of a slab in VASP, in PBEsol and then r²SCAN and then HSE06, 5 runs (110 atoms): 346 to 671 s each on 16 vCPUs (AMD EPYC)."]}